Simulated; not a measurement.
{"formula": "HgNi2F6", "space_group": "P-31m", "property": "magnetic ground state among collinear orders", "method": {"name": "r²SCAN+U (U = 2.4 eV on Ni)", "program": "dft", "known_error": "On oxides and halides with a U in our tests, it told rightly whether a magnet has a net moment or is an antiferromagnet in 158 of 184, missed measured ordered moments by 0.3 μB on average, and gave an order to 10 of 11 that really have none. Its competing phases and elements may have used any of our builds. Put on one zero, their energies agreed within 0.13 meV per atom in nine of ten, but about one magnetic run in fifty ended in another state."}, "notes": ["The moments are spins alone, and a site's is that within a sphere whose radius is about 0.4 of its atom's shortest bond.", "The values with spin–orbit coupling rest on a further run, with no atom moved and the spins started along c. All the others leave it out.", "In our tests on five chlorides and bromides, the gap in r²SCAN with a U was up to 1.5 eV too narrow. We have tested no fluoride, whose gap may be several eV too narrow."], "caution": "Some of these results are doubtful; see the notes after them.", "structure": {"cell": {"a": 5.237, "c": 4.895}, "sites": [["Hg", "1a", 0, 0, 0], ["Ni", "2d", "1/3", "2/3", 0.5], ["F", "6k", 0.3583, 0, 0.2782]], "relaxed_in": "r²SCAN+U (U = 2.4 eV on Ni)", "starting_structure": "a calculated one from the Alexandria database"}, "values": {"magnetic_order": "antiferromagnetic", "kind_of_order_is_decided_in_this_method": true, "net_moment_μB_per_formula_unit": 0.0, "site_moments_μB": {"Ni": [1.75, -1.75]}, "with_spin_orbit": {"sizes_of_spin_moments_μB": {"Ni": 1.74}}, "without_it_on_the_same_k_points": {"sizes_of_spin_moments_μB": {"Ni": 1.75}}, "list_of_orders": [{"order": "the ground state's order (spins opposed in all of the Ni–Ni pairs at 3.02 Å and none at 4.90 Å)", "energy_meV_per_magnetic_atom": -1.3}, {"order": "spins opposed in all of the Ni–Ni pairs at 3.02 Å and all at 4.90 Å", "energy_meV_per_magnetic_atom": -1.3}, {"order": "spins opposed in 1/3 of the Ni–Ni pairs at 3.02 Å and all at 4.90 Å", "energy_meV_per_magnetic_atom": -1.2}, {"order": "spins opposed in 1/3 of the Ni–Ni pairs at 3.02 Å and none at 4.90 Å", "energy_meV_per_magnetic_atom": -1.0}, {"order": "parallel spins", "energy_meV_per_magnetic_atom": 0}]}, "ground_state": {"method": "r²SCAN+U", "program": "dft", "energy_above_hull_meV_per_atom": 22}, "notes_on_the_results": {"notes": ["By their coarse meshes of k-points, the list's energies can be several meV off.", "Spins are opposed in all of the Ni–Ni pairs at 3.02 Å. The spins form alternating (100) layers, 1.5 to 3.0 Å apart.", "This is the lowest state found from nine collinear starts. The list's distances and energies, per Ni, are from rougher runs with fewer k-points, on the structure relaxed from parallel spins. With the full k-points, and relaxed only where that promised a gain, this state lies 1.3 meV per Ni below parallel spins. Relaxing this order promised next to no gain, so its structure is the one to which the parallel start relaxed. The list leaves out further states, from −1.0 up."]}}